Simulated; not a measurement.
{"formula": "Rb2TeBr6", "space_group": "Fm-3m", "property": "refractive index and optical absorption", "method": {"name": "r²SCAN+rVV10 by independent particles, moved to HSE06's gap, without excitons, local fields, phonons or spin–orbit coupling", "program": "dft", "known_error": "In our tests on 54 crystals with direct gaps over 1.2 eV, it missed the refractive index measured below the gap by 3% on average, while Abbe numbers were about a quarter too high, and absorption near the edge was often only half the measured."}, "notes": ["The onsets share the error of HSE06's gap. In our tests on 150 semiconductors to which it gave 1 to 4 eV, HSE06 missed the measured gap by 0.3 eV on average, and was up to about 1 eV too narrow in ionic ones.", "The remaining notes are on the crystal's structure and ground state.", "The gap of a halide in r²SCAN+rVV10 is typically 25 to 35% too narrow, by our tests."], "caution": "Some of these results are doubtful; see the notes after them.", "structure": {"cell": {"a": 10.701}, "sites": [["Rb", "8c", 0.25, 0.25, 0.25], ["Te", "4a", 0, 0, 0], ["Br", "24e", 0.2528, 0, 0]], "relaxed_in": "r²SCAN+rVV10", "starting_structure": "a calculated one from the Materials Project"}, "values": {"refractive_index_at_long_wavelengths": 2.2, "electronic_permittivity": 4.83, "refractive_index_at_589_nm": 2.42, "abbe_number": null, "onset_of_direct_absorption_at_1_per_μm_eV": 2.76, "onset_above_band_gap_eV": 0.34, "onset_of_direct_absorption_at_10_per_μm_eV": 2.88, "direct_absorption_at_589_nm_per_μm": 0, "efficiency_of_an_ideal_solar_cell_0.5_μm_thick_by_direct_absorption_percent": 6.7}, "measured": ["The measured optical gap is 2.07 eV, at room temperature, by optical absorption, on precipitated crystals, taken here to be of the form with space group Fm-3m (Mukherjee et al., arXiv:2511.02311, 2025).", "A measured optical gap includes the effect of vibrations, which usually narrow it, by as much as 1 eV in the widest gaps. The exciton's binding lowers it too, and only some calculations include that. It can lie above a calculated one where the gap is indirect or forbidden, or where it is read from a Tauc plot, which depends on the kind of transition that is assumed."], "ground_state": {"method": "r²SCAN+rVV10", "program": "dft", "energy_above_hull_meV_per_atom": 0, "magnetic_order": "none"}, "notes_on_the_results": {"notes": ["Every transition is moved up by 0.42 eV, which makes the least direct gap 2.76 eV, as in HSE06. The band gap in HSE06 is 2.42 eV, and without phonons nothing is absorbed between the two.", "The transition across r²SCAN+rVV10's least direct gap, at L, is allowed: its Kane energy 2|p|²/m is 1.75 eV, as a mean over polarisations.", "Up to 10 eV, the mean ε₂, smoothed, has peaks of 8.0 at 3.7 eV, 6.7 at 4.8 eV and 6.3 at 8.6 eV.", "The index rises by 0.2751 from 656 to 486 nm, for an Abbe number of 5.2, which doesn't count, since with phonons the crystal would absorb some of that light across its indirect gap.", "Sunlight (AM1.5G) offers 7.3 mA/cm² above the band gap of 2.42 eV, of which a film 500 nm thick on a mirror, with no reflection at its front, absorbs 3.5 by direct transitions. With only the radiative loss of a perfect absorber with that gap, a film's efficiency would be 6.7%. With so indirect a gap a real film also absorbs with a phonon's help, as silicon does, and could be far more efficient.", "Spin–orbit coupling, which is left out, narrows the least direct gap by 0.12 eV, and may move the onsets by as much."]}, "run_times": {"this_property": ["HSE06 single point with band energies (9 atoms, 3×3×3 k-mesh, bands at 3 k-points): 16 s on 16 vCPUs (AMD EPYC).", "r²SCAN+rVV10 single point with independent-particle optics, 2 runs (9 atoms, 4×4×4 k-mesh): 14 s (1 k-point for the optics, 19 empty bands) and 57 s (53 empty bands) on 4 vCPUs (AMD EPYC).", "Together these used 9.0 vCPU-minutes."]}}